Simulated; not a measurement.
{"formula": "Na2UMo2O10", "space_group": "P2_12_12_1", "property": "refractive index and optical absorption", "method": {"name": "r²SCAN by independent particles, moved to HSE06's gap, without excitons, local fields, phonons or spin–orbit coupling", "program": "dft", "known_error": "In our tests on 54 crystals with direct gaps over 1.2 eV, it missed the refractive index measured below the gap by 3% on average, while Abbe numbers were about a quarter too high, and absorption near the edge was often only half the measured."}, "notes": ["The onsets share the error of HSE06's gap.", "Coordinates of k are in the reciprocal axes of the conventional cell.", "The remaining notes are on the crystal's structure and ground state.", "Where empty 5f levels set the gap, that in r²SCAN can be far narrower than a hybrid functional's, and we haven't tested it against measurement.", "With spin–orbit coupling a gap in r²SCAN is usually too narrow, so it needn't be nearer the real one than the gap without."], "caution": "Some of these results are doubtful; see the notes after them.", "values": {"refractive_index_at_long_wavelengths": 1.85, "electronic_permittivity": 3.42, "refractive_index_at_589_nm": 1.89, "refractive_index_at_589_nm_by_polarisation": {"along a": 1.9, "along b": 1.88, "along c": 1.9}, "birefringence_at_long_wavelengths": 0.008, "birefringence_at_589_nm": 0.025, "abbe_number": 27, "onset_of_direct_absorption_at_1_per_μm_eV": 4.4, "onset_above_band_gap_eV": 0.16, "onset_of_direct_absorption_at_10_per_μm_eV": 4.67, "direct_absorption_at_589_nm_per_μm": 0, "efficiency_of_an_ideal_solar_cell_0.5_μm_thick_by_direct_absorption_percent": 0.0}, "structure": {"cell": {"a": 7.181, "b": 11.442, "c": 12.029}, "sites": [["Na", "4a", 0.0694, 0.0499, 0.4246], ["Na", "4a", 0.0841, 0.561, 0.814], ["U", "4a", 0.1914, 0.7545, 0.2698], ["Mo", "4a", 0.0699, 0.3273, 0.5118], ["Mo", "4a", 0.1762, 0.7901, 0.5977], ["O", "4a", -0.012, 0.2065, 0.8238], ["O", "4a", 0.0059, 0.2552, 0.3843], ["O", "4a", 0.1114, 0.9112, 0.9381], ["O", "4a", 0.0963, 0.9321, 0.5848], ["O", "4a", 0.1082, 0.2111, 0.1689], ["O", "4a", 0.1232, 0.2139, 0.6119], ["O", "4a", 0.1483, 0.9077, 0.2897], ["O", "4a", 0.2113, 0.7299, 0.4633], ["O", "4a", 0.2365, 0.6006, 0.2481], ["O", "4a", 0.2339, 0.5871, 0.9856]], "relaxed_in": "r²SCAN", "starting_structure": "a measured one from the Crystallography Open Database"}, "ground_state": {"method": "r²SCAN", "program": "dft", "energy_above_hull_meV_per_atom": 2, "magnetic_order": "none"}, "notes_on_the_results": {"notes": ["Every transition is moved up by 1.60 eV, which makes the least direct gap 4.27 eV, as in HSE06. The band gap in HSE06 is 4.24 eV, and without phonons nothing is absorbed between the two.", "The transition across r²SCAN's least direct gap, at the zone-boundary point k = (0, 0, 0.5), is weak: its Kane energy 2|p|²/m is 0.01 eV, as a mean over polarisations (0.02 along a, 0.00 along b and 0.01 along c). Several states lie at each end, and the Kane energy is summed over those at one end. The first transition at that point whose mean Kane energy is 1 eV or more lies 2.24 eV higher.", "Some polarisation reaches 1 per μm at 4.31 eV, and at 4.50 eV all of them do, a spread of 0.18 eV. By axis, it is first reached at 4.31 eV along a, 4.50 eV along b and 4.37 eV along c. In between, the strongest absorption falls back to 1.1 per μm, at 4.37 eV.", "Up to 11 eV, the mean ε₂, smoothed by 0.1 eV, has peaks of 2.7 at 5.0 eV, 5.3 at 6.9 eV, 4.5 at 8.9 eV and 3.8 at 10.4 eV.", "With an empty 5f shell, the real absorption can begin far under HSE06's gap. UO₃'s begins about 1 eV under it (Wei et al., Chem. Sci. 16, 6744, 2025), and uranyl salts absorb from 2.5 eV (Skrodzki et al., Sci. Rep. 8, 11629, 2018), though our HSE06 gives UO₂F₂ a gap of 5.0 eV. If p, d or f levels of uranium form a band edge, spin–orbit coupling mixes them, which can brighten a weak or forbidden transition, though not one that parity forbids, and can shrink the spread between polarisations. r²SCAN misplaces the f levels of uranium, so the transitions from or to them are unreliable.", "Spin–orbit coupling, which is left out, narrows the least direct gap by 0.19 eV, and may move the onsets by as much.", "A uranyl group also absorbs light from about 2.5 eV (Skrodzki et al., 2018, Sci. Rep. 8, 11629), by an excitation within the group, which a band gap leaves out.", "The remaining notes are on the crystal's structure and ground state.", "The ground state's band edges weren't searched for again with spin–orbit coupling, so its gap with that may be too wide."]}, "run_times": {"this_property": ["HSE06 single point with band energies (60 atoms, 8 k-points, bands at 4 k-points): 8.8 min on 32 vCPUs (AMD EPYC).", "r²SCAN single point with independent-particle optics (60 atoms, 16 k-points, 528 bands, k·p interpolation between the k-points): 1.8 min on 16 vCPUs (AMD EPYC).", "r²SCAN single point with independent-particle optics (60 atoms, 16 k-points, 1 k-point for the optics, 187 empty bands): 76 s on 16 vCPUs (AMD EPYC).", "Together these used 5.5 vCPU-hours."]}}